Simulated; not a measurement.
{"film": "amorphous In–Ga oxide (In:Ga = 2:1)", "atoms_in_a_cell": {"In": 48, "Ga": 24, "O": 108}, "method": "Plane-wave PAW calculations in our DFT code, on periodic amorphous cells of about 72 metal atoms, which a learned potential quenched and r²SCAN relaxed. The other methods are single points there, and the nuclei are at rest. DD-PBE0 has 1/ε∞ of exact exchange, and HISS is a double range-separated hybrid. DD-RSH-CAM has Thomas and Fermi's range here, counting the d shells, which isn't fitted to ε(q) as the published method's is. In the gaps that share is 0.259 and that range 1.28 Å⁻¹, while for ε∞ DD-PBE0's share is 1.11 over r²SCAN's ε∞ of the cell. The structures are from the one k-point (¼, ¼, ¼), and the levels and masses from a 2×2×2 mesh that includes Γ. Permittivities are by perturbation theory, with the field on a shifted 2×2×2 mesh. The middle of the smooth cutoff is at 540 eV, or 510 in the hybrids and 570 in TASK, and the ageing's trials were at 330.", "film's_making": "The film is modelled by 8 cubic, periodic and stoichiometric cells of 180 atoms, with no surface and no hydrogen of their own. A learned potential cooled each from a melt, at 10 K/ps from 1,900 to 700 K, at no pressure. r²SCAN relaxed the cells to zero pressure, though a cube keeps a shear stress of about 1 GPa, and aged them: it put a vacancy (neutral, and +2) or a proton at each O, or a hydride beside each metal atom, relaxed, undid that and relaxed again, and kept any form that was over 0.04 eV lower with no O–O or metal–metal bond. A wider search can still find lower ones. A sputtered or ALD film isn't made so, and its structure may differ.", "definitions": "The gap is from the highest filled level to the lowest empty one. The former is a localised tail state, so it isn't a Tauc gap. An edge's zero is the electrostatic potential within 0.5 Å of the O nuclei, less the free atom's, as a mean. It depends on the PAW datasets, so only changes between films in one method mean anything. Those aren't band offsets, since the zero moves with O's neighbours, as a core level does. The mass is the mean of three at the conduction band's minimum, with no carriers. The ions' part is harmonic and at fixed strain, and one soft mode can raise it greatly, so a film's is its cells' median. A metal atom is bonded to each O within 2.65 Å for In, 2.4 for Ga and 2.5 for Zn. The number of atoms that a state is spread over is the inverse of the sum of their shares' squares. Bragg strength is the mean of the three largest |⟨exp(ik·r)⟩|², and crystal-like atoms are counted by Steinhardt's q₆, each for the more ordered of the cations and the anions. A cell that passed 0.35 or 25% was dropped.", "known_errors": "In one cell of InGaZnO₄, Γ alone gave gaps within 0.05 eV (1.1%) of this mesh's in r²SCAN, TASK, HSE06, PBE0, DD-RSH-CAM and G₀W₀, and finer meshes raised r²SCAN's ε∞ by 0.4%. G₀W₀'s gap there, at Γ, was 21% wider from HSE06 than from r²SCAN. Before any ageing, eight cells of InGaZnO₄ that were three times as large had mean gaps at Γ 11 ± 4% narrower in r²SCAN and 7 ± 2% in HSE06 than eight of this size (with standard errors). So the gap isn't converged in size, probably since a larger cell holds a deeper tail state. In r²SCAN those cells were 1.3 ± 0.8% denser, and their mean bonds 0.1 to 0.2% longer. For ten cells drawn at random across the films, r²SCAN in VASP (at 600 eV, with its own PAW datasets) gave gaps at Γ 1.2 to 2.7% narrower than our DFT code's, and pressures of 0.8 to 1.1 GPa, which our DFT code's stiffnesses turn into 0.8 to 1.2% more volume. With harder datasets, at 750 eV and Γ alone, one of them had −0.6 GPa.", "lab_check": "Against measured films, r²SCAN's densities of InGaZnO₄, In₂O₃ and Ga₂O₃ were 2.3% off and the peaks of six bond lengths 0.9% (root mean squares), within our bars of 5 and 2%. Ten measured gaps, of eight compositions from In:Ga:Zn 1:0:1 to Ga₂O₃, were compared with the nearest of ours. On average HSE06's were 21% too narrow, which misses our bar of 15%, r²SCAN's 56%, TASK's 25% and those of G₀W₀ on r²SCAN 6%, while HISS's were 8% too wide, DD-PBE0's 9% and DD-RSH-CAM's 34%. A measured gap is an extrapolated onset, which leaves out the tail states that set these. HSE06's changes with composition were off by 18% of the measured changes (0.14 eV), within our bar of 50%. With no bar set, for InGaZnO₄ and Ga₂O₃ the root of DD-PBE0's ε∞ was 3 to 5% under the refractive index at 620 to 980 nm, and that ε∞ with the ions' part was 1 and 10% over the static permittivity. The masses and edges weren't checked.", "cell": 6, "structure_in_r²SCAN": {"cube's_side_Å": 13.2815, "positions_Å": ["In 4.906 1.853 0.517", "In 3.257 4.894 0.581", "In 8.315 4.432 11.442", "In 8.526 8.747 1.536", "In 7.025 1.207 3.220", "In 8.324 6.721 7.095", "In 11.796 8.751 1.966", "In 11.368 5.527 10.646", "In 9.673 0.033 5.102", "In 8.290 6.302 3.757", "In 5.853 9.615 8.064", "In 5.114 5.439 5.236", "In 10.037 6.251 0.276", "In 8.529 3.689 5.506", "In 1.998 10.079 2.942", "In 11.438 5.979 3.380", "In 10.953 2.460 10.900", "In 0.117 3.341 8.493", "In 8.651 7.958 10.342", "In 3.264 4.303 7.896", "In 11.504 13.245 8.535", "In 3.997 0.173 3.780", "In 0.152 11.150 0.255", "In 12.006 0.811 0.510", "In 10.718 2.812 3.122", "In 1.275 0.184 7.755", "In 9.566 11.809 2.152", "In 8.607 1.490 0.274", "In 3.320 8.639 0.548", "In 3.780 10.647 5.646", "In 6.167 1.051 10.800", "In 5.615 7.364 2.382", "In 2.788 8.058 10.660", "In 5.698 6.510 9.525", "In 3.653 11.949 0.381", "In 8.354 0.760 8.397", "In 6.516 3.595 8.476", "In 10.578 9.530 4.871", "In 5.812 10.783 2.804", "In 11.369 9.228 11.779", "In 2.986 1.511 10.227", "In 0.157 7.243 8.838", "In 8.431 11.354 10.343", "In 1.449 4.467 11.142", "In 0.312 10.764 9.732", "In 0.285 8.180 5.514", "In 4.721 0.209 7.742", "In 0.193 7.115 13.050", "Ga 12.402 11.907 3.326", "Ga 11.500 5.683 6.866", "Ga 6.990 4.304 1.292", "Ga 3.236 7.649 7.373", "Ga 10.005 3.453 8.163", "Ga 0.763 11.225 5.667", "Ga 2.737 3.292 3.156", "Ga 2.601 6.715 3.393", "Ga 1.734 1.665 0.268", "Ga 11.819 1.883 5.926", "Ga 3.397 11.481 10.311", "Ga 0.817 1.473 4.473", "Ga 5.760 7.033 12.720", "Ga 0.827 4.824 5.337", "Ga 5.158 2.536 5.390", "Ga 6.717 11.794 5.559", "Ga 5.075 4.074 11.344", "Ga 7.356 8.927 5.175", "Ga 11.003 8.742 7.989", "Ga 8.911 11.113 7.310", "Ga 12.686 4.175 0.649", "Ga 0.384 0.540 11.160", "Ga 5.571 9.878 11.261", "Ga 7.085 12.000 0.158", "O 6.253 1.411 8.554", "O 12.247 5.534 8.592", "O 3.998 7.544 9.097", "O 4.385 13.112 9.947", "O 11.661 3.214 7.260", "O 9.642 7.624 8.550", "O 9.646 4.634 3.908", "O 6.950 7.725 0.606", "O 7.622 2.609 1.757", "O 5.816 10.109 4.802", "O 11.933 7.533 6.871", "O 3.405 4.838 11.828", "O 9.666 9.728 10.707", "O 1.699 12.693 10.312", "O 10.754 11.734 4.156", "O 13.208 1.203 9.237", "O 9.210 2.557 11.952", "O 5.368 11.692 6.878", "O 13.098 11.932 8.103", "O 10.069 8.427 0.081", "O 6.813 8.191 6.812", "O 0.485 12.568 4.353", "O 12.276 1.665 4.085", "O 1.513 2.006 11.677", "O 6.656 8.389 10.127", "O 7.008 10.877 11.919", "O 11.927 7.967 3.994", "O 4.052 10.943 11.972", "O 4.409 6.671 0.722", "O 7.240 5.481 5.511", "O 6.180 12.643 4.016", "O 4.764 4.534 9.420", "O 0.437 1.514 6.327", "O 4.522 2.240 11.465", "O 4.461 0.898 5.702", "O 7.267 8.239 3.393", "O 0.901 5.073 13.153", "O 9.061 7.820 5.277", "O 0.065 2.417 0.751", "O 6.165 5.758 11.482", "O 2.078 3.420 9.427", "O 12.278 5.209 5.264", "O 10.426 1.800 1.347", "O 2.985 1.296 8.126", "O 9.755 5.063 6.949", "O 5.516 12.080 1.182", "O 8.801 0.156 3.237", "O 11.715 12.291 1.566", "O 8.838 12.672 0.324", "O 10.340 10.036 6.927", "O 13.210 10.405 2.545", "O 2.174 10.626 0.892", "O 12.755 9.184 0.155", "O 2.886 2.898 1.215", "O 3.595 11.433 3.586", "O 10.085 9.746 2.681", "O 4.130 9.147 6.945", "O 12.184 6.761 1.367", "O 5.078 1.452 2.560", "O 11.979 4.270 2.343", "O 6.632 5.459 2.680", "O 12.643 10.071 5.593", "O 9.958 2.184 5.048", "O 4.216 3.700 4.304", "O 12.560 11.012 11.521", "O 2.075 8.076 2.272", "O 3.262 0.597 0.155", "O 1.892 9.725 4.982", "O 11.334 4.749 12.749", "O 7.881 0.042 10.319", "O 2.217 11.928 6.581", "O 12.700 3.777 10.534", "O 7.657 10.567 8.526", "O 2.186 9.989 9.993", "O 4.883 10.451 9.652", "O 8.230 10.604 5.501", "O 4.665 8.377 11.969", "O 12.363 9.054 9.218", "O 2.585 5.117 2.513", "O 1.239 3.415 4.284", "O 1.488 6.415 10.163", "O 12.220 7.298 11.344", "O 9.649 6.885 2.281", "O 1.378 6.519 4.753", "O 5.102 3.665 6.855", "O 1.950 7.979 12.512", "O 2.318 1.337 3.420", "O 7.298 5.619 8.596", "O 8.313 4.955 0.201", "O 5.462 3.892 0.232", "O 4.683 9.257 1.951", "O 1.427 7.907 7.350", "O 8.137 12.869 6.561", "O 6.567 0.718 12.899", "O 7.690 10.713 1.677", "O 6.935 2.445 4.893", "O 4.345 6.938 4.010", "O 9.399 6.325 11.372", "O 10.242 1.640 9.037", "O 9.944 4.157 9.873", "O 1.298 4.451 7.079", "O 8.346 2.845 7.535", "O 6.792 3.266 10.624", "O 9.724 12.177 8.716", "O 0.629 13.182 13.152", "O 11.876 0.784 11.666", "O 11.127 0.293 6.540", "O 3.836 6.023 6.792"], "greatest_shear_stress_from_being_held_cubic_GPa": 1.0}, "network_in_r²SCAN": {"percent_of_atoms_by_their_number_of_bonds": {"In": {"4": 4, "5": 42, "6": 54}, "Ga": {"4": 46, "5": 50, "6": 4}, "O": {"3": 54, "4": 46}}, "bonds'_quartiles_Å": {"In–O": [2.103, 2.154, 2.225], "Ga–O": [1.85, 1.891, 1.946]}, "percent_of_linked_polyhedra_that_share": {"a corner": 73, "an edge": 27, "a face": 0}, "radius_of_a_cell's_widest_void_to_the_nuclei_Å": 2.4, "Bragg_strength": 0.18, "percent_of_crystal-like_atoms": 5, "mean_Bader_charges_e": {"In": 1.95, "Ga": 1.95, "O": -1.3}}, "edge_states_in_HSE06": {"highest_filled": {"atoms_that_it_is_spread_over": 7, "percent_on": {"In": 4, "Ga": 2, "O": 94}}, "lowest_empty": {"atoms_that_it_is_spread_over": 162, "percent_on": {"In": 37, "Ga": 11, "O": 53}}}, "warnings_on_these_values": ["permittivities: soft_polar_mode"], "values": {"gap, in eV": {"r²SCAN": 1.55, "TASK": 2.55, "HSE06": 2.56, "HISS": 3.52, "DD-PBE0": 3.34, "DD-RSH-CAM": 4.06, "G₀W₀ on r²SCAN": 2.88}, "valence edge against a reference at the O atoms, in eV": {"r²SCAN": -10.56, "TASK": -11.12, "HSE06": -11.3, "HISS": -12.35, "DD-PBE0": -11.78, "DD-RSH-CAM": -12.52}, "conduction edge against a reference at the O atoms, in eV": {"r²SCAN": -9.01, "TASK": -8.57, "HSE06": -8.74, "HISS": -8.83, "DD-PBE0": -8.44, "DD-RSH-CAM": -8.46}, "electron's effective mass, in m₀": {"r²SCAN": 0.218, "TASK": 0.268, "HSE06": 0.239}, "optical permittivity ε∞": {"r²SCAN": 4.16, "DD-PBE0": 3.79}, "ions' part of the static permittivity": {"r²SCAN": 10.3}, "density, in g/cm³": {"r²SCAN": 6.32}, "mean In–O bond, in Å": {"r²SCAN": 2.176}, "mean Ga–O bond, in Å": {"r²SCAN": 1.918}, "mean number of bonds of In": {"r²SCAN": 5.5}, "mean number of bonds of Ga": {"r²SCAN": 4.58}, "mean number of bonds of O": {"r²SCAN": 3.46}}, "ageing_in_r²SCAN": {"trials": 400, "of_which_lowered_the_cell": 2, "lower_forms_taken": 1, "each_cell's_fall_in_energy_eV": [0.14], "like_trials_afterwards_at_random_sites": 24, "falls_of_over_0.04_eV_in_those": []}, "note_on_the_runs": "A run of the ageing, or of its test, holds dozens to hundreds of relaxations, of which only the longest gives the steps and atoms below. A figure in a warning there is one run's.", "run_times": ["anneals by molecular dynamics, and relaxations with a learned potential, and not DFT, 7 runs (180 atoms): 178 to 1,066 s each on one shared H100.", "r²SCAN relaxation of the atoms and the volume, in our DFT code (180 atoms): 36 s on 16 vCPUs (AMD EPYC).", "r²SCAN relaxations that age the cell, in our DFT code, 2 runs (179 atoms): 389 to 1,222 s each on one H200.", "r²SCAN relaxation of the atoms and the volume, in our DFT code (180 atoms): 15 s on one H200.", "permittivities by perturbation theory, in r²SCAN and then DD-PBE0, in our DFT code (180 atoms): 210 s on one H200.", "single points in r²SCAN, TASK, HSE06, HISS, DD-PBE0, DD-RSH-CAM, with the search for lower states, in our DFT code (180 atoms): 221 s on one H200.", "G₀W₀ on r²SCAN, in our DFT code (180 atoms): 42 s on one H200.", "effective masses by perturbation theory, in r²SCAN, TASK and HSE06, in our DFT code (180 atoms): 27 s on one H200.", "r²SCAN relaxations that test the cell's ageing, in our DFT code (179 atoms): 113 s on one H200."]}